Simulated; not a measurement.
{"formula": "La3Rh4Ga2Si2", "space_group": "Immm", "property": "surface energy and work function", "of": {"face": "(0 1 0)", "termination": "La3Rh4Ga2Si2, with La3Rh4Ga2Si2 at 2.07 Å beneath it as cut"}, "method": {"name": "r²SCAN on a slab", "program": "dft", "known_error": "In our r²SCAN tests, work functions were 0.2 eV too low on average and up to 0.7 (37 faces of 16 crystals), and five elements' mean surface energies within 21% of measurement; compounds' are untested."}, "notes": ["The surface stress is rough: in our test on one face of a metal, it went from 0.8 to 1.9 N/m with the mesh and the thickness.", "The cut breaks 11.2 La–Rh (3.09 to 3.38 Å), 7.5 La–Ga (3.21 Å), 7.5 La–Si (3.28 Å), 3.7 Rh–Ga (2.54 Å), 3.7 Rh–Rh (2.94 Å) and 3.7 Rh–Si (2.40 Å) bonds per nm², for the two new faces together.", "The slab is bare and stoichiometric. A learned potential (PET-OMat) chose its cut and starting positions, from which r²SCAN relaxed it. A reconstruction may have been missed, and no other thickness was tried."], "caution": "Some of these results are doubtful; see the notes after them.", "values": {"surface_energy_J_per_m2": 1.42, "work_function_eV": 3.56, "tensile_surface_stress_averaged_over_directions_N_per_m": 1.4, "outer_atoms_move_out_from_slab_middle_A": {"Rh": {"least": -0.21, "greatest": -0.01}, "Si": 0.09, "La": {"least": -0.18, "greatest": 0.2}, "Ga": -0.09}}, "structure": {"cell": {"a": 4.172, "b": 4.135, "c": 25.681}, "sites": [["La", "2a", 0, 0, 0], ["La", "4j", 0.5, 0, 0.3543], ["Rh", "4i", 0, 0, 0.2497], ["Rh", "4j", 0.5, 0, 0.1081], ["Ga", "4i", 0, 0, 0.4493], ["Si", "4j", 0.5, 0, 0.2025]], "relaxed_in": "r²SCAN", "starting_structure": "a calculated one, made by putting other elements into a structure from the Materials Project or the Crystallography Open Database and relaxing it with the learned potential PET-OMat", "slab": {"atoms": 55, "thickness_A": 10.3, "surface_cell": {"a": 4.17, "b": 25.68, "gamma": 90.0}}}, "ground_state": {"method": "r²SCAN", "program": "dft", "energy_above_hull_meV_per_atom": 5, "magnetic_order": "ferromagnetic", "kind_of_order_is_decided_in_this_method": false}, "notes_on_the_results": {"notes": ["The slab loses the crystal's weak moments, of up to 0.06 μB, so its energy is counted from the crystal without them. A run can lose moments even where they would lower its energy, so a slab with moments may be lower.", "The remaining notes are on the crystal's structure and ground state.", "The magnetic order is undecided, since no order with opposed spins was tried. DFT often gives a metal weak moments that the real one lacks, so this one's may not be real."]}, "run_times": {"this_property": ["The learned potential PET-OMat, first guess at the structure, which DFT may not use (11 atoms): 14 s on 4 vCPUs (AMD EPYC).", "The learned potential PET-OMat, screening and relaxations of candidate slabs, 3 runs (at most 96 atoms): from 31 s (1 face) to 4.4 min (15 faces) on 16 vCPUs, summing to 5.6 min.", "r²SCAN relaxation in a fixed cell, 5 runs (spin-polarised, cell with vacuum): from 45 s (11 atoms, 81 k-points, 5 steps) to 6.7 min (55 atoms, 18 k-points, 9 steps) on 16 vCPUs (Intel Xeon), summing to 18 min.", "r²SCAN single point, 10 runs: from 73 s (55 atoms, 39 k-points, cell with vacuum) to 12 min (55 atoms, 42 k-points, spin-polarised, cell with vacuum) on 16 vCPUs (Intel Xeon), summing to 56 min.", "Together these used 21 vCPU-hours.", "These runs were for 3 cuts of its faces together."]}}